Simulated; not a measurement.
{"material": "amorphous B₀.₈Si₀.₂O₀.₆₄N₀.₆₄ on GaAs", "family": "amorphous insulators on silicon, germanium and other cubic channels", "design": {"channel": "GaAs", "host": "B", "guest": "Si", "share": 0.2, "nitrogen": 0.5}, "what": "one cell of amorphous B₀.₈Si₀.₂O₀.₆₄N₀.₆₄", "formula": "B49N39O39Si12", "method": "Quenched from the melt with the learned potential PET-MAD, which also gave the vibrations, and relaxed with its cell in r²SCAN (our DFT code). The gap with vibrations is from one snapshot, so its difference from the gap at rest is noisy. A gap is at Γ. It passes over one filled level for every 20 anions, and up to as many empty ones that are spread over fewer than ten atoms. The optical permittivity is from r²SCAN in VASP.", "check_against_measurements": {"summary": "This method failed its check, against internal photoemission from one group on 12 channels and photoemission from seven groups on silicon. Between channels, a change in the insulator's conduction edge over the channel's valence edge was 0.68 eV off (root mean square), where 0.5 was allowed and predicting no change gives 0.70. A change of insulator was 0.69 eV off for electrons, against 0.64, and 0.87 for holes, against 0.92. Without silica, both were about twice as far off as predicting no change. Against internal photoemission, the conduction edges of insulators other than silica lay 0.5 eV too low on silicon, on average, and 0.5 eV too high on germanium. Barriers for holes were 0.7 eV too high on average, and Al₂O₃'s and HfO₂'s on silicon 0.9 to 2.3 eV too high. Nine of the alloy channels weren't compared, SiGe among them. The channel's gap, which the barrier for electrons subtracts, is unchecked, as are the density, the permittivity and the bonds.", "properties": {}}, "caveats": ["By our own rule, a cell is partly crystallised if its cations' strongest Bragg peak is over half a perfect crystal's. Glassy ones have 0.15 to 0.4 of it, and some lie between.", "The hybrid's gaps of these glasses can miss those of real films by about 2 eV either way. Silica's is 9.9 eV against a measured 8.9 (Afanas'ev and Stesmans, 2000)."], "quench_ps": 13.8, "partly_crystallised": false, "density_g_cm3": 1.935, "optical_permittivity_zz": 2.686, "gap_ev": {"r2scan": 3.582, "hse06": 4.473, "dielectric_dependent_pbe0": 6.366, "dielectric_dependent_pbe0_with_vibrations": 5.933}, "cations": {"B": {"anions_around": 2.898, "median_bond_angstrom": 1.43}, "Si": {"anions_around": 4.0, "median_bond_angstrom": 1.634}}, "largest_force_left_ev_angstrom": 0.016, "structure_from_learned_potential": {"lattice_angstrom": [[11.987, 0.0, 0.0], [0.0, 11.987, 0.0], [0.0, 0.0, 11.987]], "sites_fractional": [["N", 0.0617, 0.3816, 0.3446], ["B", 0.3973, 0.436, 0.8871], ["O", 0.5476, 0.8216, 0.9386], ["N", 0.2426, 0.9443, 0.709], ["B", 0.2779, 0.7081, 0.6499], ["N", 0.8716, 0.2131, 0.1267], ["B", 0.7802, 0.6234, 0.0662], ["B", 0.1698, 0.4129, 0.3058], ["Si", 0.0071, 0.4641, 0.4487], ["O", 0.2036, 0.7235, 0.0206], ["B", 0.8253, 0.2022, 0.2386], ["N", 0.6549, 0.9056, 0.1019], ["N", 0.5513, 0.5133, 0.6658], ["O", 0.8373, 0.4328, 0.6604], ["Si", 0.5302, 0.9227, 0.8519], ["N", 0.6906, 0.4063, 0.8031], ["B", 0.1542, 0.6739, 0.5015], ["Si", 0.527, 0.8356, 0.0698], ["B", 0.6962, 0.2934, 0.5768], ["N", 0.1915, 0.8999, 0.9127], ["B", 0.0022, 0.6073, 0.6141], ["N", 0.3336, 0.0179, 0.2367], ["B", 0.7265, 0.9963, 0.0666], ["O", 0.0988, 0.1513, 0.3831], ["B", 0.6297, 0.1275, 0.9357], ["N", 0.3394, 0.5842, 0.0992], ["O", 0.7092, 0.1965, 0.2501], ["N", 0.1062, 0.4657, 0.8818], ["B", 0.3092, 0.0724, 0.3228], ["O", 0.1506, 0.8543, 0.3148], ["N", 0.8151, 0.9431, 0.7179], ["O", 0.6803, 0.5708, 0.5197], ["B", 0.7916, 0.2038, 0.0384], ["Si", 0.1422, 0.3184, 0.6027], ["O", 0.5069, 0.5316, 0.1996], ["B", 0.862, 0.0912, 0.3927], ["O", 0.1267, 0.9746, 0.5215], ["B", 0.5555, 0.3439, 0.4352], ["B", 0.3322, 0.2915, 0.9976], ["O", 0.1837, 0.527, 0.2876], ["B", 0.6923, 0.3173, 0.8856], ["B", 0.2631, 0.5725, 0.3506], ["N", 0.5904, 0.3559, 0.3224], ["B", 0.27, 0.9177, 0.825], ["B", 0.7376, 0.1065, 0.5717], ["B", 0.9791, 0.2708, 0.11], ["N", 0.3554, 0.5208, 0.4098], ["O", 0.0603, 0.2445, 0.1848], ["O", 0.8877, 0.8591, 0.5471], ["N", 0.0694, 0.5901, 0.5053], ["N", 0.1793, 0.7523, 0.5927], ["B", 0.375, 0.6919, 0.8227], ["O", 0.5249, 0.0289, 0.4534], ["O", 0.504, 0.4438, 0.8556], ["O", 0.6176, 0.894, 0.7563], ["B", 0.0055, 0.4818, 0.8152], ["N", 0.6795, 0.3819, 0.1556], ["B", 0.8763, 0.7515, 0.5291], ["B", 0.3441, 0.6132, 0.4858], ["B", 0.3646, 0.9611, 0.7028], ["B", 0.2037, 0.8405, 0.0165], ["B", 0.7014, 0.9538, 0.6997], ["N", 0.0132, 0.5264, 0.7039], ["B", 0.4658, 0.6022, 0.6722], ["O", 0.6169, 0.2332, 0.8893], ["O", 0.4472, 0.316, 0.4598], ["O", 0.1714, 0.3507, 0.7299], ["N", 0.9005, 0.9974, 0.336], ["Si", 0.1639, 0.0994, 0.4887], ["O", 0.916, 0.6778, 0.6127], ["O", 0.3377, 0.8785, 0.4541], ["N", 0.2989, 0.1005, 0.4365], ["B", 0.6227, 0.4884, 0.5702], ["B", 0.1278, 0.8786, 0.2027], ["O", 0.2643, 0.3463, 0.3134], ["N", 0.6539, 0.0292, 0.616], ["N", 0.013, 0.3738, 0.5625], ["Si", 0.026, 0.2415, 0.318], ["N", 0.7853, 0.7291, 0.0901], ["B", 0.6584, 0.2977, 0.2413], ["O", 0.8331, 0.9344, 0.0829], ["O", 0.4168, 0.9079, 0.086], ["N", 0.1037, 0.0938, 0.9184], ["N", 0.3932, 0.927, 0.8154], ["N", 0.7515, 0.2136, 0.6206], ["O", 0.703, 0.5642, 0.3059], ["O", 0.3093, 0.4568, 0.8174], ["O", 0.877, 0.4952, 0.426], ["N", 0.2868, 0.1976, 0.9791], ["O", 0.2811, 0.7173, 0.7632], ["O", 0.4698, 0.6578, 0.7705], ["B", 0.7453, 0.4134, 0.0636], ["N", 0.3708, 0.6393, 0.597], ["B", 0.9522, 0.4371, 0.6448], ["N", 0.9939, 0.3545, 0.0222], ["B", 0.1975, 0.4261, 0.8102], ["B", 0.904, 0.9033, 0.6588], ["Si", 0.2755, 0.8147, 0.3535], ["O", 0.8243, 0.7078, 0.4353], ["N", 0.7199, 0.1088, 0.018], ["N", 0.4335, 0.9983, 0.6162], ["O", 0.0172, 0.8964, 0.6941], ["B", 0.5812, 0.4558, 0.7707], ["O", 0.7961, 0.0759, 0.48], ["N", 0.0069, 0.8918, 0.1772], ["O", 0.5609, 0.0454, 0.9061], ["O", 0.5122, 0.709, 0.1195], ["N", 0.3703, 0.3987, 0.004], ["Si", 0.1356, 0.8924, 0.6314], ["B", 0.8972, 0.3696, 0.9498], ["N", 0.8907, 0.204, 0.3385], ["B", 0.2998, 0.6674, 0.0175], ["O", 0.3526, 0.8096, 0.2465], ["B", 0.0978, 0.9776, 0.93], ["O", 0.3754, 0.6818, 0.9338], ["B", 0.8063, 0.4293, 0.7704], ["B", 0.3323, 0.912, 0.1704], ["B", 0.4552, 0.6116, 0.137], ["N", 0.2106, 0.8956, 0.1224], ["N", 0.7833, 0.3129, 0.9741], ["N", 0.2523, 0.6779, 0.4157], ["B", 0.7544, 0.8352, 0.0992], ["B", 0.2943, 0.4774, 0.0638], ["Si", 0.7737, 0.5842, 0.4201], ["N", 0.9006, 0.4301, 0.8483], ["B", 0.9499, 0.9379, 0.2663], ["N", 0.7802, 0.5179, 0.0368], ["B", 0.9541, 0.9206, 0.0729], ["Si", 0.3934, 0.9999, 0.4801], ["Si", 0.3335, 0.3783, 0.4286], ["O", 0.1447, 0.1845, 0.5924], ["B", 0.5469, 0.0187, 0.5701], ["B", 0.1949, 0.143, 0.9478], ["O", 0.182, 0.4451, 0.0703], ["Si", 0.6188, 0.4763, 0.2464], ["B", 0.0965, 0.4208, 0.9951], ["O", 0.9993, 0.9316, 0.9736], ["O", 0.2436, 0.3681, 0.5278], ["N", 0.6306, 0.3733, 0.5283]]}, "structure_after_r2scan": {"lattice_angstrom": [[11.692, -0.311, -0.102], [-0.311, 11.841, 0.461], [-0.102, 0.461, 12.654]], "sites_fractional": [["N", 0.0493, 0.3902, 0.3532], ["B", 0.3996, 0.4338, 0.884], ["O", 0.5275, 0.8201, 0.9551], ["N", 0.2374, 0.9314, 0.7098], ["B", 0.2719, 0.7005, 0.6415], ["N", 0.8636, 0.2183, 0.1327], ["B", 0.7901, 0.6335, 0.0615], ["B", 0.1592, 0.4303, 0.3138], ["Si", 0.998, 0.459, 0.4556], ["O", 0.3057, 0.7699, 0.0217], ["B", 0.8152, 0.1979, 0.238], ["N", 0.6632, 0.9002, 0.1004], ["N", 0.5455, 0.5078, 0.664], ["O", 0.8378, 0.4109, 0.6678], ["Si", 0.5256, 0.9208, 0.8616], ["N", 0.6881, 0.4052, 0.8028], ["B", 0.1482, 0.6776, 0.4967], ["Si", 0.5272, 0.8393, 0.0804], ["B", 0.7075, 0.2939, 0.562], ["N", 0.1955, 0.9025, 0.9158], ["B", 0.0073, 0.596, 0.6123], ["N", 0.3411, 0.0269, 0.2445], ["B", 0.7298, 0.0005, 0.0694], ["O", 0.093, 0.1579, 0.3857], ["B", 0.6199, 0.1286, 0.9454], ["N", 0.3521, 0.5788, 0.0922], ["O", 0.6957, 0.1901, 0.2448], ["N", 0.1133, 0.4436, 0.8712], ["B", 0.3132, 0.0788, 0.3229], ["O", 0.1574, 0.8718, 0.3066], ["N", 0.8181, 0.9323, 0.7238], ["O", 0.6681, 0.5702, 0.5155], ["B", 0.7809, 0.2134, 0.0481], ["Si", 0.1439, 0.3117, 0.6026], ["O", 0.5055, 0.5242, 0.2137], ["B", 0.8556, 0.0761, 0.3873], ["O", 0.127, 0.9724, 0.5218], ["B", 0.5586, 0.3422, 0.4369], ["B", 0.3141, 0.2916, 0.991], ["O", 0.1777, 0.5467, 0.2904], ["B", 0.6814, 0.3254, 0.896], ["B", 0.2592, 0.5905, 0.3535], ["N", 0.6059, 0.3495, 0.3328], ["B", 0.266, 0.9122, 0.8235], ["B", 0.7468, 0.0956, 0.5579], ["B", 0.9728, 0.2832, 0.1176], ["N", 0.3536, 0.5385, 0.411], ["O", 0.0533, 0.2695, 0.196], ["O", 0.8674, 0.8473, 0.5607], ["N", 0.065, 0.586, 0.5045], ["N", 0.1738, 0.7486, 0.5858], ["B", 0.3646, 0.6674, 0.8068], ["O", 0.5302, 0.0486, 0.4668], ["O", 0.51, 0.4499, 0.8574], ["O", 0.6175, 0.9007, 0.7761], ["B", 0.0111, 0.4687, 0.8086], ["N", 0.6828, 0.3905, 0.166], ["B", 0.8732, 0.7419, 0.537], ["B", 0.3406, 0.6224, 0.485], ["B", 0.3622, 0.9515, 0.7023], ["B", 0.2378, 0.8616, 0.0196], ["B", 0.704, 0.952, 0.7092], ["N", 0.0226, 0.5078, 0.6979], ["B", 0.4608, 0.5971, 0.6661], ["O", 0.6027, 0.2373, 0.9009], ["O", 0.4429, 0.3274, 0.4492], ["O", 0.1666, 0.3309, 0.7265], ["N", 0.8928, 0.9891, 0.3284], ["Si", 0.165, 0.1017, 0.4835], ["O", 0.9194, 0.6637, 0.6137], ["O", 0.3455, 0.8851, 0.4517], ["N", 0.3006, 0.1043, 0.4299], ["B", 0.6131, 0.483, 0.5724], ["B", 0.1386, 0.8992, 0.1971], ["O", 0.2538, 0.3647, 0.3246], ["N", 0.6596, 0.0271, 0.6215], ["N", 0.0106, 0.3637, 0.5657], ["Si", 0.0164, 0.2494, 0.3223], ["N", 0.8077, 0.7374, 0.0883], ["B", 0.6583, 0.2966, 0.2482], ["O", 0.8417, 0.95, 0.0813], ["O", 0.4399, 0.9305, 0.1088], ["N", 0.0882, 0.0829, 0.8824], ["N", 0.3909, 0.9192, 0.8119], ["N", 0.7707, 0.21, 0.5757], ["O", 0.7067, 0.5705, 0.3107], ["O", 0.3161, 0.4301, 0.8072], ["O", 0.8635, 0.4858, 0.4401], ["N", 0.2535, 0.2043, 0.9691], ["O", 0.2717, 0.6996, 0.7492], ["O", 0.4647, 0.6485, 0.7592], ["B", 0.7395, 0.4237, 0.0693], ["N", 0.3652, 0.6375, 0.5926], ["B", 0.9539, 0.4187, 0.646], ["N", 0.9897, 0.36, 0.022], ["B", 0.2002, 0.4033, 0.802], ["B", 0.8961, 0.8892, 0.663], ["Si", 0.2807, 0.8296, 0.3534], ["O", 0.8316, 0.704, 0.4417], ["N", 0.7127, 0.1143, 0.0244], ["N", 0.4306, 0.9938, 0.6166], ["O", 0.0136, 0.8767, 0.6894], ["B", 0.5792, 0.4551, 0.769], ["O", 0.7975, 0.0491, 0.4761], ["N", 0.0182, 0.923, 0.1746], ["O", 0.5553, 0.0425, 0.9129], ["O", 0.5154, 0.711, 0.1371], ["N", 0.3683, 0.3962, 0.9968], ["Si", 0.1319, 0.8835, 0.6286], ["B", 0.8905, 0.3775, 0.9531], ["N", 0.8799, 0.1964, 0.3345], ["B", 0.3326, 0.6661, 0.0065], ["O", 0.3617, 0.8177, 0.2566], ["B", 0.0933, 0.9684, 0.9201], ["O", 0.3536, 0.6292, 0.9095], ["B", 0.8061, 0.4214, 0.7706], ["B", 0.3467, 0.9237, 0.1807], ["B", 0.4583, 0.6071, 0.1475], ["N", 0.2257, 0.9063, 0.1218], ["N", 0.7705, 0.3257, 0.9851], ["N", 0.2466, 0.6899, 0.4172], ["B", 0.7655, 0.8389, 0.0949], ["B", 0.3015, 0.474, 0.0551], ["Si", 0.7692, 0.5825, 0.4253], ["N", 0.8992, 0.4287, 0.8482], ["B", 0.955, 0.9526, 0.2598], ["N", 0.779, 0.5291, 0.0323], ["B", 0.9625, 0.9329, 0.0736], ["Si", 0.3957, 0.0082, 0.4848], ["Si", 0.3289, 0.393, 0.4308], ["O", 0.1527, 0.1794, 0.5829], ["B", 0.5495, 0.0226, 0.5783], ["B", 0.17, 0.144, 0.9225], ["O", 0.1842, 0.4487, 0.0581], ["Si", 0.6253, 0.4762, 0.2545], ["B", 0.1002, 0.4165, 0.9859], ["O", 0.0041, 0.9172, 0.9804], ["O", 0.2461, 0.3772, 0.5321], ["N", 0.6242, 0.3696, 0.5336]]}, "run_times": ["r²SCAN and HSE06 on the channel's crystal in our DFT code (8 atoms): 46 s on 16 vCPUs (Intel Xeon).", "melt, quench and vibrations of the glass with PET-MAD, 6 runs (139 atoms): 1,446 to 3,220 s each on 4 vCPUs (AMD EPYC, Intel Xeon).", "r²SCAN relaxation of the glass in our DFT code, 6 runs (139 atoms): 175 to 737 s each on 16 vCPUs (AMD EPYC, Intel Xeon).", "levels of the glass in our DFT code, once with HSE06 and twice with dielectric-dependent PBE0, 6 runs (139 atoms): 303 to 923 s each on 16 vCPUs (AMD EPYC, Intel Xeon).", "melt and quench of the insulator on the channel with PET-MAD, 10 runs (280 atoms): 1,276 to 3,582 s each on 16 vCPUs (AMD EPYC).", "r²SCAN relaxation of the stack in our DFT code, 10 runs (280 atoms): 317 to 791 s each on 16 vCPUs (AMD EPYC, Intel Xeon)."]}